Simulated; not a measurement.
{"title": "HF breaking the Si–N back bond (to *NH) of (*N)₂(*NH)SiF, with NH₃ as the proton's relay, on amorphous Si₃N₄ with 4.3 NH₂ and 4.3 NH per nm², at site 2", "sort": "cleavage of a back bond", "process": "chemical etching, by neutral molecules or atoms in a vacuum, with no ions, light or solvent", "equation": "(*N)₂(*NH)SiF + HF(g) + NH₃(g) → (*N)₂SiF₂ + *NH₂ + NH₃(g)", "notation": "A star marks an atom that is bound to the rest of the solid, a dot a dangling bond, and (g) one molecule or atom in the gas.", "surface": "amorphous Si₃N₄ with 4.3 NH₂ and 4.3 NH per nm². On the reacting Si atom, F took the place of NH₂. The values are those of this slab's site 2 alone, and a glass's other sites can differ widely, even with the same formula.", "molecules": ["HF, hydrogen fluoride", "NH₃, ammonia"], "series": [{"series": "A molecule breaks one of a surface atom's bonds (the etchant: HF; the surface: amorphous Si₃N₄ with 4.3 NH₂ and 4.3 NH per nm²; the site: 2; the bond: to *NH (a back bond); the atom's end groups: F; the atom's bonds to the solid: 3)", "what_changes": "the proton's relay", "here": "NH₃"}, {"series": "A molecule breaks one of a surface atom's bonds (the etchant: HF; the proton's relay: NH₃; the surface: amorphous Si₃N₄ with 4.3 NH₂ and 4.3 NH per nm²; the site: 2; the atom's end groups: F; the atom's bonds to the solid: 3; the kind of bond: one to the solid)", "what_changes": "the bond", "here": "to *NH (a back bond)"}, {"series": "A molecule breaks one of a surface atom's bonds (the etchant: HF; the proton's relay: NH₃; the surface: amorphous Si₃N₄ with 4.3 NH₂ and 4.3 NH per nm²; the site: 2; the bond: to *NH (a back bond); the atom's bonds to the solid: 3)", "what_changes": "the atom's end groups", "here": "F"}, {"series": "A molecule breaks one of a surface atom's bonds (the etchant: HF; the proton's relay: NH₃; the atom's end groups: F; the atom's bonds to the solid: 3; the kind of bond: one to the solid)", "what_changes": "the surface and its site, and where an atom has unlike bonds the one that breaks", "here": "amorphous Si₃N₄ with 4.3 NH₂ and 4.3 NH per nm²; site 2; (*N)₂(*NH)SiF; bond to *NH (a back bond)"}, {"series": "A molecule breaks one of a surface atom's bonds (the etchant: HF; the proton's relay: NH₃; the surface: amorphous Si₃N₄ with 4.3 NH₂ and 4.3 NH per nm²; the site: 2; the atom's end groups at first: F; the kind of bond: one to the solid; the earlier steps' gas: HF)", "what_changes": "the number of earlier steps on that atom, and where an atom has unlike bonds the one that breaks", "here": "0, (*N)₂(*NH)SiF, bond to *NH (a back bond)"}], "method": {"slab": "The slab was cut from a glass that learned NEP potentials quenched from the melt, and that r²SCAN+rVV10 relaxed to zero stress. Its lower part is held, and the cut bonds there are capped with H. The learned PET-MAD-S 1.6 annealed both the glass and the slab's top, and r²SCAN+rVV10 then chose among several forms. For this record DFT relaxed all but the 39 held atoms of the slab's 103 (Si₃₁N₄₅H₂₆F), in a periodic cell of 10.73 by 10.87 Å at 87° (1.16 nm²) that is 25 Å high. The cell's sides and the held atoms' places were set beforehand, with our DFT code, another plane-wave PAW code.", "dft": "Plane-wave PAW DFT in VASP 6.6.1, with a cutoff of 500 eV, the Γ point alone, Gaussian smearing of 0.01 eV and a dipole correction. Each gas is one molecule in a box, at the same cutoff. The PAW datasets are VASP's F_GW_new, H_GW, N_GW_new and Si, whose projectors are applied in real space on slabs. Structures were converged on r²SCAN+rVV10's own forces, to 0.03 eV/Å unless a doubt says otherwise, by our optimiser, in which a learned potential only chooses the next point. Each energy is then a single point from a fresh start, with its total moment held at a whole number. Where a closed shell on a slab had orbitals that polarise easily, or a narrow gap, a start with opposed moments was tried too, and a triplet if that won, if the gap was narrow or, in r²SCAN+rVV10, if one atom had filled and empty levels close together. A molecule with a small gap was tried at other total moments. Other methods began from r²SCAN+rVV10's moments, and on a slab kept an open shell's total. The lowest state is given, and that search can miss a lower one. The values in HSE06-D3(BJ), rev-vdW-DF2 and RPBE are such single points on r²SCAN+rVV10's structures, and not those methods' own minima or saddles. RPBE has no dispersion term, so can put a state that dispersion binds, as it does a large adsorbed molecule, far too high. Short launches in RPBE start each run, seed its spins, and print the charges of r²SCAN+rVV10's orbitals, which they then hold still. Their energies and forces, of which VASP can warn, aren't used. HSE06's exact exchange is on VASP's coarser grid (PRECFOCK = Fast), which by an estimate puts about 1% of such cases off by 0.02 to 0.05 eV, or over 10% of a small value.", "search": "Paths were searched with the potential PET-MAD (PET-MAD-S 1.6, learned from r²SCAN without spin), with D3(BJ) added. From 1 choice of reacting atoms it relaxed 285 poses with the bonds half made, tried to climb from 12 of them to saddles, and drove the bonds from 78 other starts, and found 1 path. One of the lowest paths was then tried in DFT. Each saddle has a negative curvature in DFT, and was followed down on both sides. A lower path, or another reaction altogether, may exist. Any barrier between the gas and the path's start wasn't searched for in DFT. Beside those counts, a second search from 22 new starts, with another learned potential, offered DFT no further path. The lowest product was also sought by a second search, from new starts. Adsorbed forms were then sought again, by 347 relaxations on PET-MAD, this time also keeping those in which a proton passes to a base. Some began on the nearby NH₂ groups, which was only tried for hydrogen halides. DFT relaxed 3 of the new forms, which gave the adsorbed complex.", "zero_point_terms": "They are harmonic, from the vibrations of 13 atoms at and around the reacting bonds, with all the others held. DFT's are from central differences of 0.03 Å, which soften the turning of an X–H, so that a free H₂'s or HF's reads up to about 200i cm⁻¹. "}, "known_errors": ["Where 17 saddles from the same search were set against experiments, mostly for small molecules on silicon and metals, r²SCAN+rVV10's energy from the gas was off by 0.38 eV on average (70% of their mean size), and too low in 16. Against seven measured activation energies of eliminations from silanes, halodisilanes and germanes in the gas, r²SCAN+rVV10 with zero-point terms was off by 0.18 eV on average (8%), and missed our mark on the changes between like reactions (0.28 eV off, or about 100% of their mean size). On those molecules ωB97M-V (7%) and CCSD(T) (5%) met our marks. The highest step of one atom's removal didn't predict the measured activation energies of eight whole etches of Si and SiO₂, and missed our mark. Three of those, all by halogens or their atoms, had a stage for which no path to a stable product was found, and the other five were off by 0.8 eV on average (about 80%). These checks, and any counts of repeated searches, are from calculations in our DFT code, another code. The quickest 26 of 28 steps that were searched afresh in both codes had the same sort of outcome, though in one a search found only a part of the path. Their r²SCAN+rVV10 barriers and other energies differed by a mean 0.018 eV (under 2%), and by at most 0.05 eV but for two reaction energies (0.13 and 0.28 eV), whose searches probably found different products. The other 2 weren't compared.", "In a random 44 steps with a whole barrier, a harder search from another seed moved that by a mean 0.04 eV (3%), and lowered no highest saddle by over 0.05 eV, but in two it found only a barrier 0.3 or 0.5 eV (5 or 48%) higher. Of eight with a partial or stray path, it lowered one by 1.05 eV (75% of those barriers' mean). Of 11 with no barrier, it gave a saddle in one. ", "Energies are electronic ones, extrapolated to no smearing, with no zero-point, thermal or entropy terms and no spin–orbit coupling. They hold for this slab and coverage, and the slab's size wasn't varied for this case.", "A lower adsorbed form may still lie nearby. "], "doubts": ["This is one patch of 1.2 nm² of one glass, whose sites differ from each other and from other patches'. Its top has tetrahedra that share an edge, which may be unusually reactive.", "Some of these results are doubtful; see the notes after them."], "reacting_bonds": {"mechanism_searched": "The reacting Si atom gains F, and the N atom from which it parts gains H. The proton goes by way of NH₃, which takes it and gives up one of its own.", "site_and_mechanism": "by a relay", "bonds_to_form": ["Si62–F104", "N106–H105", "N68–H107"], "bonds_to_break": ["F104–H105", "N106–H107", "Si62–N68"]}, "outcome": "One saddle was found on the path. The step's largest rise is from the path's start to the products apart. ", "values": [{"quantity": "barrier, for a later part of the step, with further reactions", "definition": "The energy of the saddle less that of the path's start. It isn't that of the equation as written, since other bonds have changed too (in the path's start, Si46–N55 and N48–Si62 parted).", "eV": {"r²SCAN+rVV10": 4.25, "HSE06-D3(BJ)": 4.15, "rev-vdW-DF2": 4.06, "RPBE": 4.34}, "agreement": "The slab's 3 methods with dispersion span 0.19 eV, or 4% of r²SCAN+rVV10's value.", "zero_point_term_to_add_eV": {"r²SCAN+rVV10": -0.03}}, {"quantity": "saddle's energy from the gas, for a later part of the step", "definition": "The energy of the saddle less that of the reactants apart. It's negative where the saddle lies below the gas's level.", "eV": {"r²SCAN+rVV10": 1.06, "HSE06-D3(BJ)": 1.18, "rev-vdW-DF2": 1.14, "RPBE": 1.81}, "agreement": "The slab's 3 methods with dispersion agree on the sign, and span 0.12 eV, or 11% of r²SCAN+rVV10's value. RPBE, without dispersion, has the same sign as r²SCAN+rVV10.", "zero_point_term_to_add_eV": {"r²SCAN+rVV10": 0.17}}, {"quantity": "reverse barrier, for a part of the step", "definition": "The energy of the saddle less that of the path's end.", "eV": {"r²SCAN+rVV10": 0.05, "HSE06-D3(BJ)": 0.02, "rev-vdW-DF2": 0.06, "RPBE": 0.0}, "agreement": "The slab's 3 methods with dispersion span 0.04 eV.", "zero_point_term_to_add_eV": {"r²SCAN+rVV10": 0.01}}, {"quantity": "largest rise, with further reactions", "definition": "Each method's own largest rise from one state to a later one, between the reactants and the products, among the states that it calculated. In r²SCAN+rVV10 it's from the path's start to the products apart. It isn't that of the equation as written, since other bonds have changed too (in the path's start, Si46–N55 and N48–Si62 parted).", "eV": {"r²SCAN+rVV10": 4.34, "HSE06-D3(BJ)": 4.27, "rev-vdW-DF2": 4.11, "RPBE": 4.34}, "agreement": "The slab's 3 methods with dispersion span 0.23 eV, or 5% of r²SCAN+rVV10's value.", "zero_point_term_to_add_eV": {"r²SCAN+rVV10": -0.1}}, {"quantity": "adsorption energy", "definition": "The energy of the adsorbed complex less that of the reactants apart. It's negative where the gas binds, and includes a proton's move to a base. Only places near the reacting sites were searched.", "eV": {"r²SCAN+rVV10": -1.61, "HSE06-D3(BJ)": -1.54, "rev-vdW-DF2": -1.57, "RPBE": -0.85}, "agreement": "The slab's 3 methods with dispersion agree on the sign, and span 0.07 eV, or 4% of r²SCAN+rVV10's value. RPBE, without dispersion, has the same sign as r²SCAN+rVV10.", "zero_point_term_to_add_eV": {"r²SCAN+rVV10": 0.18}}, {"quantity": "reaction energy", "definition": "The energy of the products apart less that of the reactants apart. It's negative where the step releases energy. The surface after was relaxed from this path's end, and may not be in its lowest form.", "eV": {"r²SCAN+rVV10": 1.15, "HSE06-D3(BJ)": 1.31, "rev-vdW-DF2": 1.2, "RPBE": 1.71}, "agreement": "The slab's 3 methods with dispersion agree on the sign, and span 0.16 eV, or 14% of r²SCAN+rVV10's value. RPBE, without dispersion, has the same sign as r²SCAN+rVV10.", "zero_point_term_to_add_eV": {"r²SCAN+rVV10": 0.1}}, {"quantity": "reaction energy to the lowest product found", "definition": "The same equation's energy, to the lowest product of a separate search over sites and conformers, which a learned potential proposed and DFT relaxed. No path to that product was calculated. This case's series take this value. Its route or site: by a relay. In it Si62 is bonded to F104, F103, N48, N54 and N56; N68 is bonded to H107, H87 and Si46; F104 is bonded to Si62; H107 is bonded to N68. The lowest product also has N54–Si62 formed, which its energy includes.", "eV": {"r²SCAN+rVV10": 1.04, "HSE06-D3(BJ)": 1.23, "rev-vdW-DF2": 1.08, "RPBE": 1.63}, "agreement": "The slab's 3 methods with dispersion agree on the sign, and span 0.19 eV, or 18% of r²SCAN+rVV10's value. RPBE, without dispersion, has the same sign as r²SCAN+rVV10."}, {"quantity": "reaction energy before anything leaves", "definition": "The energy of the path's end less that of the reactants apart.", "eV": {"r²SCAN+rVV10": 1.01, "HSE06-D3(BJ)": 1.16, "rev-vdW-DF2": 1.08, "RPBE": 1.81}, "agreement": "The slab's 3 methods with dispersion agree on the sign, and span 0.15 eV, or 15% of r²SCAN+rVV10's value. RPBE, without dispersion, has the same sign as r²SCAN+rVV10.", "zero_point_term_to_add_eV": {"r²SCAN+rVV10": 0.17}}, {"quantity": "desorption energy of what leaves", "definition": "The energy of the products apart less that of the path's end. It includes the surface's relaxation afterwards, and no barrier to it was searched for.", "eV": {"r²SCAN+rVV10": 0.14, "HSE06-D3(BJ)": 0.15, "rev-vdW-DF2": 0.12, "RPBE": -0.1}, "agreement": "The slab's 3 methods with dispersion agree on the sign, and span 0.03 eV, or 21% of r²SCAN+rVV10's value. RPBE, without dispersion, has the opposite sign to r²SCAN+rVV10.", "zero_point_term_to_add_eV": {"r²SCAN+rVV10": -0.06}}], "notes": ["In the adsorbed complex a proton is already shared or has passed to a base, and no other bond has changed.", "No rate is given, since the barrier or the vibrations that were calculated don't support one."], "states": {"about": "All of these are r²SCAN+rVV10's, unless a key names another method. An atom's number is its place in the cell, and a bonded neighbour is any atom within about 1.3 times the sum of the covalent radii, which at a saddle can be a mere contact. Energies count from the surface before the step, with any arriving gas far away. An imaginary wavenumber is from DFT's curvature along a direction that the optimiser's model gave, so its size is roughly a lower limit. Stiff vibrations are the harmonic ones above 1300 cm⁻¹, of the atoms around the reacting bonds alone. A slab's gap and edges are those of the whole thin slab at its k-points, surface states and underside included, so they aren't the material's own. Where a molecule has no bound empty level, its LUMO is a state of its box. The dipole is the whole cell's, and is positive where its positive end is on top. Bader's charges are from VASP's smooth valence density, in basins that critic2 found, and in tests lay up to 0.23 e from those of our DFT code (about 6% of Si's, and 10% of H's). ", "in_order": [{"state": "the surface before the step", "is": "a minimum", "lengths_Å": {"Si62–N68": 1.7}, "stiff_vibrations_per_cm": [3568], "bonded_neighbours_Å": {"Si62": "F103 1.61, N68 1.70, N56 1.78, N48 1.82", "N68": "H87 1.01, Si62 1.70, Si46 1.72"}, "bader_charges_e": {"Si62": 3.11, "N68": -1.97}, "gap_eV": {"r²SCAN+rVV10": 3.86, "HSE06-D3(BJ)": 4.55}, "band_edges_from_the_vacuum_eV": {"r²SCAN+rVV10": {"highest_filled": -4.74, "lowest_empty": -0.89}, "HSE06-D3(BJ)": {"highest_filled": -5.4, "lowest_empty": -0.85}}, "dipole_e_Å": 0.33, "angles_deg": {"Si62–N68–Si46": 111}}, {"state": "the first arriving gas", "is": "a molecule of HF", "lengths_Å": {"F104–H105": 0.92}, "stiff_vibrations_per_cm": [4055], "bonded_neighbours_Å": {"F104": "H105 0.92", "H105": "F104 0.92"}, "bader_charges_e": {"F104": -0.77, "H105": 0.77}, "homo_lumo_gap_eV": {"r²SCAN+rVV10": 9.72, "HSE06-D3(BJ)": 10.73}}, {"state": "the second arriving gas", "is": "a molecule of NH₃", "lengths_Å": {"N106–H107": 1.01}, "stiff_vibrations_per_cm": [1663, 1665, 3449, 3570, 3574], "bonded_neighbours_Å": {"N106": "H108 1.01, H107 1.01, H109 1.01", "H107": "N106 1.01"}, "bader_charges_e": {"N106": -1.23, "H107": 0.41}, "homo_lumo_gap_eV": {"r²SCAN+rVV10": 6.21, "HSE06-D3(BJ)": 6.75}}, {"state": "the adsorbed complex", "is": "a minimum off the path, the lowest that was found before the step's heavy atoms react, which may lie at another site", "energy_eV": -1.61, "lengths_Å": {"N106–H105": 1.19, "F104–H105": 1.24, "N106–H107": 1.03, "F104–H87": 1.73, "F104–H99": 1.8}, "bonded_neighbours_Å": {"H87": "N68 1.03", "H99": "N97 1.03", "F104": "H105 1.24", "H105": "N106 1.19, F104 1.24", "N106": "H108 1.01, H107 1.03, H109 1.04, H105 1.19", "H107": "N106 1.03"}, "bader_charges_e": {"H87": 0.54, "H99": 0.53, "F104": -0.81, "H105": 0.63, "N106": -1.35, "H107": 0.5, "sum over the atoms from the gas": -0.04}, "gap_eV": {"r²SCAN+rVV10": 3.87, "HSE06-D3(BJ)": 4.55}, "dipole_e_Å": 0.31}, {"state": "the path's start", "is": "a minimum", "energy_eV": -3.19, "lengths_Å": {"Si62–F104": 1.6, "N106–H105": 1.02, "N68–H107": 1.02, "F104–H105": 2.28, "N106–H107": 5.79, "Si62–N68": 1.71}, "stiff_vibrations_per_cm": [1644, 1654, 3268, 3400, 3437, 3557, 3563], "bonded_neighbours_Å": {"Si62": "F104 1.60, F103 1.61, N56 1.68, N68 1.71", "N68": "H107 1.02, Si62 1.71, Si46 1.75", "F104": "Si62 1.60", "H105": "N106 1.02", "N106": "H108 1.01, H109 1.02, H105 1.02", "H107": "N68 1.02"}, "bader_charges_e": {"Si62": 3.19, "N68": -1.96, "F104": -0.86, "H105": 0.45, "N106": -1.28, "H107": 0.43, "sum over the atoms from the gas": -0.41}, "gap_eV": {"r²SCAN+rVV10": 4.13, "HSE06-D3(BJ)": 4.74}, "dipole_e_Å": 0.33, "other_bonds_since_the_reactants": "Si46–N48 and N55–H87 formed, and Si46–N55, N48–Si62 and N68–H87 parted"}, {"state": "the saddle", "is": "a saddle", "energy_eV": 1.06, "lengths_Å": {"Si62–F104": 1.63, "N106–H105": 1.01, "N68–H107": 1.0, "F104–H105": 5.94, "N106–H107": 5.3, "Si62–N68": 2.94}, "angles_deg": {"H105–F104–Si62": 118, "N68–Si62–F104": 58, "F104–H105–N106": 157, "H107–N106–H105": 115, "N106–H107–N68": 85, "Si62–N68–H107": 53}, "stiff_vibrations_per_cm": [1606, 1645, 1664, 3411, 3539, 3575, 3593, 3709], "bonded_neighbours_Å": {"Si62": "F104 1.63, F103 1.67, N56 1.83, N48 1.86, N54 2.23", "N68": "H107 1.00, H87 1.01, Si46 1.68", "F104": "Si62 1.63", "H105": "N106 1.01", "N106": "H108 1.01, H105 1.01, H109 1.02", "H107": "N68 1.00"}, "bader_charges_e": {"Si62": 3.11, "N68": -1.66, "F104": -0.85, "H105": 0.41, "N106": -1.28, "H107": 0.47}, "gap_eV": {"r²SCAN+rVV10": 3.73, "HSE06-D3(BJ)": 4.58}, "dipole_e_Å": 0.0, "other_bonds_since_the_reactants": "N54–Si62 formed"}, {"state": "the path's end", "is": "a minimum", "energy_eV": 1.01, "lengths_Å": {"Si62–F104": 1.63, "N106–H105": 1.02, "N68–H107": 1.0, "F104–H105": 4.91, "N106–H107": 6.49, "Si62–N68": 3.05}, "stiff_vibrations_per_cm": [1606, 1641, 1665, 3414, 3530, 3570, 3583, 3725], "bonded_neighbours_Å": {"Si62": "F104 1.63, F103 1.69, N48 1.86, N56 1.91, N54 2.01", "N68": "H107 1.00, H87 1.01, Si46 1.69", "F104": "Si62 1.63", "H105": "N106 1.02", "N106": "H108 1.01, H109 1.02, H105 1.02", "H107": "N68 1.00"}, "bader_charges_e": {"Si62": 3.12, "N68": -1.68, "F104": -0.85, "H105": 0.43, "N106": -1.27, "H107": 0.49}, "gap_eV": {"r²SCAN+rVV10": 3.72, "HSE06-D3(BJ)": 4.57}, "dipole_e_Å": 0.11, "other_bonds_since_the_reactants": "N54–Si62 formed"}, {"state": "the surface after the step", "is": "a minimum", "lengths_Å": {"Si62–F104": 1.65, "N68–H107": 1.0, "Si62–N68": 3.11}, "stiff_vibrations_per_cm": [1606, 3595, 3737], "bonded_neighbours_Å": {"Si62": "F104 1.65, F103 1.67, N48 1.86, N56 1.93, N54 1.98", "N68": "H107 1.00, H87 1.01, Si46 1.68", "F104": "Si62 1.65", "H107": "N68 1.00"}, "bader_charges_e": {"Si62": 3.12, "N68": -1.7, "F104": -0.85, "H107": 0.51}, "gap_eV": {"r²SCAN+rVV10": 3.69, "HSE06-D3(BJ)": 4.54}, "band_edges_from_the_vacuum_eV": {"r²SCAN+rVV10": {"highest_filled": -4.87, "lowest_empty": -1.18}, "HSE06-D3(BJ)": {"highest_filled": -5.51, "lowest_empty": -0.97}}, "dipole_e_Å": 0.18, "other_bonds_since_the_reactants": "N54–Si62 formed"}, {"state": "the leaving gas", "is": "a molecule of NH₃", "lengths_Å": {"N106–H105": 1.01}, "stiff_vibrations_per_cm": [1661, 1662, 3443, 3564, 3565], "bonded_neighbours_Å": {"H105": "N106 1.01", "N106": "H109 1.01, H108 1.01, H105 1.01"}, "bader_charges_e": {"H105": 0.39, "N106": -1.2}, "homo_lumo_gap_eV": {"r²SCAN+rVV10": 6.21, "HSE06-D3(BJ)": 6.76}}]}, "structures": {"about": "Positions in Å of the reacting groups and the atoms that hold them, with the vacuum along +z. The minima and saddles are r²SCAN+rVV10's. The slab is periodic in its plane, so two bonded atoms may be printed a cell apart.", "the path's start": "Si46 7.74 0.43 11.24; N48 8.11 2.15 11.17; N54 4.67 3.70 11.61; N56 4.53 1.10 12.35; Si62 5.82 0.99 13.43; N68 7.28 0.26 12.93; H87 7.99 -1.52 13.32; F103 6.09 2.49 13.97; F104 5.37 0.26 14.78; H105 14.34 -0.92 15.60; N106 14.03 -1.88 15.75; H107 8.05 0.57 13.53; H108 14.48 -2.21 16.60; H109 13.03 -1.81 15.96", "the saddle": "Si46 7.91 -0.51 11.49; N48 7.70 2.48 11.52; N54 4.61 3.78 11.67; N56 4.71 1.38 12.24; Si62 6.16 2.45 12.56; N68 7.94 0.15 13.03; H87 8.22 -0.51 13.73; F103 6.36 3.94 13.27; F104 6.38 1.82 14.05; H105 12.45 -0.72 16.70; N106 11.50 -1.08 16.78; H107 8.04 1.08 13.39; H108 10.98 -0.46 17.39; H109 11.09 -1.05 15.85", "the path's end": "Si46 7.87 -0.49 11.50; N48 7.69 2.50 11.50; N54 4.60 3.76 11.74; N56 4.71 1.38 12.21; Si62 6.11 2.65 12.47; N68 7.77 0.15 13.06; H87 8.19 -0.45 13.74; F103 6.50 4.17 13.09; F104 6.27 2.10 14.00; H105 13.35 -0.81 15.52; N106 12.98 -1.45 16.22; H107 7.72 1.09 13.41; H108 13.31 -1.12 17.13; H109 11.97 -1.33 16.20"}, "notes_on_the_results": {"doubts": ["At the path's start F104–H105 and N106–H107 parted already. No saddle was located for that, and one may lie higher.", "By the path's start, Si46–N55, N48–Si62 and N68–H87 parted too. The equation doesn't show that, and the energies include it.", "One of the potential's lowest adsorbed complexes reacted as DFT relaxed it, by this step or another, so there may be a way with no barrier.", "By the path's start Si46 and Si62 have already moved by over 1 Å, with Si46–N48 formed, and Si46–N55 and N48–Si62 parted. No saddle was located for that, and one may lie higher.", "At the saddle none of the step's own bonds is clearly forming or breaking: each is either well beyond a bond's length or little changed by the unstable mode, in which H107 moves most. So it's either a very loose saddle or that of another motion on the way, such as a group's turning. Values that rest on it are this path's, and a better path may lie lower."]}, "run_times": ["r²SCAN+rVV10 relaxation in VASP, with the learned potential PET-MAD choosing the steps (103 atoms): 428 s on 16 vCPUs (AMD EPYC).", "r²SCAN+rVV10 single point in VASP, after a rough start in RPBE, 27 runs (103 to 109 atoms): 136 to 267 s each on 32 vCPUs (AMD EPYC, Intel Xeon).", "search for the lowest product with the learned potential PET-MAD and D3(BJ), 2 runs (105 to 109 atoms): 783 to 924 s each on 16 vCPUs (AMD EPYC).", "search for the step's paths with the learned potential PET-MAD and D3(BJ), 2 runs (109 atoms): 13,622 to 19,312 s each on 16 vCPUs (AMD EPYC).", "starts for a second search with the learned potential PET-MAD and D3(BJ), 2 runs (109 atoms): 281 to 424 s each on 8 vCPUs (AMD EPYC).", "searches for saddles and their ends with a learned potential, and not DFT, 2 runs (109 atoms): 231 to 248 s each on one shared H100.", "r²SCAN+rVV10 relaxation in VASP, with the learned potential PET-MAD choosing the steps, 25 runs (103 to 109 atoms): 205 to 1,108 s each on 32 vCPUs (AMD EPYC, Intel Xeon).", "r²SCAN+rVV10 relaxation of a molecule in VASP, with the learned potential PET-MAD choosing the steps, 5 runs (2 to 4 atoms): 81 to 128 s each on 8 vCPUs (AMD EPYC, Intel Xeon).", "r²SCAN+rVV10 single point of a molecule in VASP, after a rough start in RPBE, 5 runs (2 to 4 atoms): 89 to 102 s each on 8 vCPUs (AMD EPYC).", "first guesses at the step's saddles with the learned potential PET-MAD and D3(BJ) (105 atoms): 419 s on 16 vCPUs (AMD EPYC).", "relaxations with a learned potential, and not DFT (105 atoms): 40 s on one shared H100.", "checks of the proposed structures with the learned potential PET-MAD and D3(BJ) (105 atoms): 41 s on 8 vCPUs (AMD EPYC).", "rev-vdW-DF2 single point of a molecule in VASP, after a rough start in RPBE, 3 runs (2 to 4 atoms): 27 to 34 s each on 8 vCPUs (AMD EPYC).", "RPBE single point of a molecule in VASP, after a rough start in RPBE, 3 runs (2 to 4 atoms): 16 to 21 s each on 8 vCPUs (AMD EPYC).", "HSE06-D3(BJ) single point of a molecule in VASP, after a rough start in RPBE, 3 runs (2 to 4 atoms): 26 to 30 s each on 8 vCPUs (AMD EPYC).", "rev-vdW-DF2 single point in VASP, after a rough start in RPBE, 10 runs (103 to 109 atoms): 79 to 148 s each on 16 vCPUs (AMD EPYC, Intel Xeon).", "RPBE single point in VASP, after a rough start in RPBE, 10 runs (103 to 109 atoms): 86 to 201 s each on 16 vCPUs (AMD EPYC, Intel Xeon).", "HSE06-D3(BJ) single point in VASP, after a rough start in RPBE, 10 runs (103 to 109 atoms): 185 to 362 s each on 32 vCPUs (AMD EPYC, Intel Xeon).", "r²SCAN+rVV10 force constants by finite differences in VASP, 9 runs (103 to 109 atoms): 1,873 to 7,609 s each on 32 vCPUs (AMD EPYC, Intel Xeon).", "r²SCAN+rVV10 force constants by finite differences in VASP, 3 runs (2 to 4 atoms): 263 to 481 s each on 8 vCPUs (AMD EPYC).", "r²SCAN+rVV10 search for saddles and their ends in VASP, with the learned potential PET-MAD choosing the steps (109 atoms): 2,172 s on 32 vCPUs (AMD EPYC).", "search for adsorbed complexes with the learned potential PET-MAD and D3(BJ), 3 runs (109 atoms): 1,014 to 1,236 s each on 16 vCPUs (AMD EPYC, Intel Xeon)."]}